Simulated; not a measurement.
{"formula": "YAuSn", "space_group": "P6_3mc", "property": "Mössbauer parameters", "of": {"nucleus": "197Au"}, "method": {"name": "r²SCAN", "program": "dft", "known_error": "Those of linear gold(I) were 11 to 38% too small, and those of square-planar gold(III) up to 1.9 mm/s off, most of all where the measured one is near zero."}, "notes": ["Spin–orbit coupling is left out, which can move the gradients at and beside Au and Sn. In our tests it moved some heavy elements' by next to nothing, and Bi's in Bi₂Se₃ by over half.", "The line was fitted to shifts from −1.47 to +2.45 mm/s, so one outside that range may be further off.", "The remaining notes are on the crystal's structure and ground state.", "A real form can lie above another if it is made at high pressure or temperature. DFT can also misrank two forms, as r²SCAN puts rutile above anatase, and hcp Co above bcc."], "values": {"sites": {"Au": {"isomer_shift_mm_per_s": null, "quadrupole_splitting_mm_per_s": 0.41, "Vzz_1e21_V_per_m2": 3.89, "asymmetry": 0, "Vzz_axis": "along c (towards a neighbouring Sn)"}}}, "structure": {"cell": {"a": 4.669, "c": 7.481}, "sites": [["Y", "2a", 0, 0, 0], ["Au", "2b", "1/3", "2/3", 0.1711], ["Sn", "2b", "1/3", "2/3", 0.775]], "relaxed_in": "r²SCAN", "starting_structure": "a measured one from the Crystallography Open Database"}, "ground_state": {"method": "r²SCAN", "program": "dft", "energy_above_hull_meV_per_atom": 51, "magnetic_order": "none"}, "notes_on_the_results": {"notes": ["The parameters are for atoms at rest. Velocities are for the γ ray of 77.3 keV. The splitting has the sign of eQVzz, for the ground level's tabulated quadrupole moment Q of +547 mb (Stone, IAEA, INDC(NDS)-0833, 2021).", "At Au the isomer shift comes out as +3.23 mm/s.", "By Löwdin's projections in the DFT code, Au's d orbitals hold 9.59 electrons, and dxy + dx²−y² − (dxz + dyz)/2 − dz² is −0.06, with z along the axis of Vzz. These counts move charge from anions to cations, so they compare only between sites with like neighbours, and to about 0.03 electron. A positive imbalance makes Vzz more positive, but uneven p orbitals, which aren't counted, often outweigh it.", "The isomer shift is against a source in Pt, from the density at the nucleus by a straight line that is fitted to the measured shifts of 12 sites. It misses those by nearly a fifth of their range, so the shift isn't given as a value.", "The remaining notes are on the crystal's structure and ground state.", "The crystal lies 51 meV per atom above another structure of this formula, one built by analogy with a form of HoAuSn, in space group F-43m."]}, "run_times": {"this_property": ["r²SCAN single point with electric field gradients (6 atoms, 3,300 k-points): 82 s on 4 vCPUs (Intel Xeon).", "r²SCAN single point with electric field gradients on a coarser k-mesh as a check (6 atoms, 1,764 k-points): 27 s on 4 vCPUs (Intel Xeon).", "r²SCAN single point (6 atoms, 847 k-points): 28 s on 4 vCPUs (AMD EPYC).", "Together these used 9.1 vCPU-minutes."]}}